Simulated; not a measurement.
{"formula": "CePt", "space_group": "Cmcm", "property": "a calculation that gave no result", "of": "relaxed structure and ground state", "method": {"name": "MS2", "program": "VASP 6.6.1", "in_general": "The crystal is relaxed with density functional theory in VASP, a plane-wave PAW code, using MS2, a meta-GGA functional, with spin. DFT starts from a learned potential's guess (PET-MAD or PET-OMat) where that lies near the starting structure, and from the starting structure too where the guess goes far. A few collinear magnetic orders are tried wherever a moment survives, and the relaxation keeps the starting symmetry unless such an order lowers it. All this is at 0 K, for perfectly ordered crystals, without zero-point energy, spin–orbit coupling, a Hubbard U or long-range dispersion forces. VASP gives the energies, forces and stresses, and our own optimiser moves the atoms and the cell, with the stress corrected for the finite cutoff. In our tests, runs on one structure settled in states up to 0.17 eV per atom apart, and volumes were up to 8% too small."}, "notes": ["Its times may leave out other runs that it had begun."], "structure": {"relaxed_in": null, "starting_structure": "a measured one from the Crystallography Open Database", "before_relaxation": {"space_group": "Cmcm", "cell": {"a": 3.884, "b": 10.845, "c": 4.516}, "sites": [["Ce", "4c", 0, 0.1362, 0.25], ["Pt", "4c", 0, 0.414, 0.25]]}}, "notes_on_the_results": {"notes": ["The electrons settled in another state when the bands were calculated."]}, "run_times": {"this_calculation": ["VASP, MS2 single point, 9 runs (light settings): from 68 s (4 atoms, 240 k-points) to 45 min (8 atoms, 120 k-points, spin-polarised) on 4 vCPUs, summing to 1.8 h.", "VASP, MS2 single point, 8 runs (spin-polarised, light settings): from 8.1 min (8 atoms, 120 k-points) to 2.6 h (16 atoms, 80 k-points) on 16 vCPUs, summing to 6.8 h.", "VASP, MS2 single point (8 atoms, 640 k-points, spin-polarised): 52 min on 32 vCPUs (Intel Xeon).", "The learned potential PET-OMat, finite-difference Hessian to precondition DFT's relaxation, 5 runs: from 6 s to 18 s (both of those: 8 atoms) on 4 vCPUs (AMD EPYC), summing to 56 s.", "VASP, MS2 relaxation, 3 runs (4 atoms, spin-polarised): from 9.8 min (200 k-points, 7 steps) to 46 min (1,200 k-points, 4 steps) on 16 vCPUs, summing to 86 min.", "VASP, MS2 relaxation, 2 runs (8 atoms, spin-polarised): 91 min (5×5×5 k-mesh, 5 steps) and 7.4 h (640 k-points, 6 steps) on 32 vCPUs (AMD EPYC).", "VASP, MS2 single point with band energies, 3 runs (8 atoms, 640 k-points, bands at 370 k-points, spin-polarised): 76 min to 3.7 h each on 32 vCPUs, summing to 6.7 h.", "Together these used 669 vCPU-hours."]}}